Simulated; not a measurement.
{"formula": "SrCoSbO5", "space_group": "C2/c", "property": "relaxed structure and formation energy", "method": {"name": "r²SCAN+U (U = 2.3 eV on Co)", "program": "dft", "known_error": "On oxides and halides with a U in our tests, it missed measured formation enthalpies by 0.03 eV per atom and volumes by 1% on average. Its competing phases and elements may have used one too. Put on one zero, their energies agreed within 0.13 meV per atom in nine of ten, but about one magnetic run in fifty ended in another state."}, "notes": ["A learned potential took the relaxation's first steps, and DFT finished it. No distortion of lower symmetry was looked for, except any that an order of spins or orbitals brings, so the crystal may be unstable against one.", "The values with spin–orbit coupling rest on a further run, with no atom moved and the spins started along c. All the others leave it out.", "The hull is built from a list of measured and predicted phases of these elements, in the same method. Most of those were relaxed by a learned potential and then loosely by DFT, which in a few left the potential's cell as it was.", "The energies of the metals with a U, and of O₂, F₂ and Cl₂, each have a shift that is fitted to measured formation enthalpies.", "A label such as O1 counts that element's sites, in the structure's order.", "Our list of phases has no other structure of this formula, so none was compared.", "Its gap is called direct or indirect in the zone of the magnetic cell, which is twice as large as the crystal's primitive cell and folds its bands.", "In our tests on oxides, the gap in r²SCAN with a U missed measured ones by 0.5 eV on average, and was about as often too wide as too narrow.", "r²SCAN+U can choose the wrong magnetic order, or give one to a crystal that really has none."], "caution": "Some of these results are doubtful; see the notes after them.", "values": {"formation_energy_eV_per_atom": -1.995, "energy_above_hull_meV_per_atom": 57, "band_gap_eV": 1.66, "gap_is_direct": false, "least_direct_gap_eV": 1.73, "density_g_per_cm3": 5.39, "volume_Å3_per_atom": 13.4, "magnetic_order": "antiferromagnetic", "kind_of_order_is_decided_in_this_method": true, "net_moment_μB_per_formula_unit": 0.0, "formation_energy_with_spin_orbit_eV_per_atom": -1.989, "band_gap_with_spin_orbit_eV": 1.66, "dimensions_of_bonding": 3, "is_polar": false, "nearest_neighbours_Å": {"Co–O": 1.86, "Sb–O": 1.96, "Sr–O": 2.46}, "neighbours": {"Sr": "9 O (7 at 2.46 to 2.73 and 2 at 3.26 Å) [2 more O at 3.83 Å]", "Co": "4 O (2 at 1.86 and 2 at 1.87 Å) [CoO₄ tetrahedron, angles 102 to 120°]", "Sb": "6 O (2 at 1.96, 2 at 1.99 and 2 at 2.01 Å) [SbO₆ octahedron, angles 85 to 95°]", "O1": "2 Sb at 1.96 Å (139° apart) and 1 Sr at 2.46 Å", "O2": "1 Co at 1.87 Å, 1 Sb at 1.99 Å (Co–O–Sb 131°) and 2 Sr at 2.53 and 2.73 Å", "O3": "1 Co at 1.86 Å, 1 Sb at 2.01 Å (Co–O–Sb 137°) and 2 Sr at 2.55 and 3.26 Å"}, "shortest_distances_of_other_pairs_Å": {"Sr–Co": 3.27, "Co–Sb": 3.5, "Sr–Sb": 3.53, "Sb–Sb": 3.67}, "lowest_mixture_of_other_formulas": [{"formula": "Sr2Sb2O7", "space_group": "Imma", "share_of_atoms": 0.688, "formation_energy_eV_per_atom": -2.429, "structure_is_from": "the Materials Project"}, {"formula": "Co3O4", "space_group": "Fd-3m", "share_of_atoms": 0.292, "formation_energy_eV_per_atom": -1.309, "structure_is_from": "the Materials Project"}, {"formula": "O2", "share_of_atoms": 0.021}], "energy_above_that_mixture_meV_per_atom": 57}, "structure": {"cell": {"a": 6.695, "b": 9.399, "c": 7.34, "beta": 111.77}, "sites": [["Sr", "4e", 0, 0.334, 0.25], ["Co", "4e", 0, 0.6823, 0.25], ["Sb", "4a", 0, 0, 0], ["O", "4e", 0, 0.0721, 0.25], ["O", "8f", 0.0955, 0.1951, 0.5988], ["O", "8f", 0.1908, 0.4426, 0.9256]], "relaxed_in": "r²SCAN+U (U = 2.3 eV on Co)", "before_relaxation": {"source": "a calculated one from the Alexandria database", "space_group": "C2/c", "cell": {"a": 6.828, "b": 9.473, "c": 7.45, "beta": 112.5}, "sites": [["Sr", "4e", 0, 0.3337, 0.25], ["Co", "4e", 0, 0.6828, 0.25], ["Sb", "4a", 0, 0, 0], ["O", "4e", 0, 0.0731, 0.25], ["O", "8f", 0.0958, 0.1964, 0.5995], ["O", "8f", 0.1909, 0.4425, 0.9217]]}}, "notes_on_the_results": {"notes": ["In a separate calculation of its elastic constants at 0 K, a strain lowered the structure's energy, so it came out mechanically unstable. These values are for it undistorted.", "The formation energy is relative to fcc Sr (ferromagnetic in r²SCAN, unlike the real metal; the moments lower it by about 8 meV per atom), Co's fitted energy, rhombohedral Sb and O₂'s fitted energy.", "Occupations of the d shells' natural orbitals, out of 1 for each spin, with U = 2.3 eV on Co: Co, majority 1.00 × 2, 0.99 × 3 and minority 0.99, 0.32, 0.26, 0.22, 0.18.", "The electrons with a U may settle in several states, and this is the lowest that a search found in this cell."]}, "run_times": {"relaxation_and_ground_state": ["The learned potential PET-OMat, first guess at the structure, which DFT may not use (16 atoms): 11 s on 4 vCPUs (AMD EPYC).", "r²SCAN+U single point, 10 runs (spin-polarised): from 15 s (16 atoms, 48 k-points, light settings) to 33 s (16 atoms, 48 k-points) on 4 vCPUs, summing to 3.6 min.", "r²SCAN+U single point, 10 runs (spin-polarised): from 9 s (32 atoms, 24 k-points, light settings) to 25 s (32 atoms, 96 k-points) on 16 vCPUs (AMD EPYC), summing to 2.3 min.", "r²SCAN+U search for the lowest filling of the orbitals, 2 runs (spin-polarised, light settings): 36 s (16 atoms, 18 k-points) and 81 s (32 atoms, 8 k-points) on 4 vCPUs.", "r²SCAN+U relaxation (16 atoms, 45 k-points, spin-polarised, 6 steps): 16 s on 16 vCPUs (AMD EPYC).", "r²SCAN+U single point (16 atoms, 45 k-points, light settings): 10 s on 4 vCPUs (AMD EPYC).", "r²SCAN+U single point with band energies, 3 runs (32 atoms, spin-polarised): from 13 s (20 k-points, bands at 14 k-points) to 53 s (96 k-points, bands at 71 k-points) on 16 vCPUs (AMD EPYC), summing to 93 s.", "r²SCAN+U+SOC single point with band energies (32 atoms, 20 k-points, bands at 14 k-points): 4.8 min on 16 vCPUs (AMD EPYC).", "Together these used 2.8 vCPU-hours."]}}